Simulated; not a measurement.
{"formula": "CdV2(P2O7)2", "space_group": "P-1", "property": "relaxed structure and formation energy", "method": {"name": "r²SCAN+U (U = 1 eV on V)", "program": "dft", "known_error": "On oxides and halides with a U in our tests, it missed measured formation enthalpies by 0.03 eV per atom and volumes by 1% on average. Its competing phases and elements may have used any of our builds. Put on one zero, their energies agreed within 0.13 meV per atom in nine of ten, but about one magnetic run in fifty ended in another state."}, "notes": ["A learned potential took the relaxation's first steps, and DFT finished it. No distortion of lower symmetry was looked for, except any that an order of spins or orbitals brings, so the crystal may be unstable against one.", "The hull is built from a list of measured and predicted phases of these elements, in the same method. Most of those were relaxed by a learned potential and then loosely by DFT, which in a few left the potential's cell as it was.", "The energies of the metals with a U, and of O₂, F₂ and Cl₂, each have a shift that is fitted to measured formation enthalpies.", "A label such as V1 counts that element's sites, in the structure's order.", "The formation energy is relative to hcp Cd, V's fitted energy, black P (measured enthalpies usually start from red P or else from white P, which lies higher) and O₂'s fitted energy.", "Our list of phases has no other structure of this formula, so none was compared.", "In our tests on oxides, the gap in r²SCAN with a U missed measured ones by 0.5 eV on average, and was about as often too wide as too narrow.", "r²SCAN+U can choose the wrong magnetic order, or give one to a crystal that really has none."], "caution": "Some of these results are doubtful; see the notes after them.", "values": {"formation_energy_eV_per_atom": -2.456, "energy_above_hull_meV_per_atom": 0, "band_gap_eV": 1.4, "gap_is_direct": true, "least_direct_gap_eV": 1.4, "density_g_per_cm3": 3.73, "volume_Å3_per_atom": 11.91, "magnetic_order": "ferromagnetic", "kind_of_order_is_decided_in_this_method": false, "net_moment_μB_per_formula_unit": 4.0, "dimensions_of_bonding": 3, "is_polar": false, "nearest_neighbours_Å": {"P–O": 1.49, "V–O": 1.93, "Cd–O": 2.33}, "neighbours": {"Cd": "6 O (2 at 2.33, 2 at 2.34 and 2 at 2.57 Å)", "V1 and V2": "6 O at 1.93 to 2.17 Å [VO₆ octahedron, uneven bonds, angles 81 to 99°]", "P1 and P2": "4 O at 1.49 to 1.59 Å", "O1, O5 and O6": "1 P at 1.49 to 1.51 Å and 1 V at 1.93 to 1.94 Å (P–O–V 134 to 157°)", "O2, O3 and O7": "1 P at 1.54 to 1.55 Å, 1 V at 2.05 to 2.17 Å and 1 Cd at 2.33 to 2.57 Å", "O4": "2 P at 1.58 and 1.59 Å (139° apart)"}, "shortest_distances_of_other_pairs_Å": {"Cd–V": 3.62}, "lowest_mixture_of_other_formulas": [{"formula": "VPO4", "space_group": "Cmcm", "share_of_atoms": 0.429, "formation_energy_eV_per_atom": -2.574, "structure_is_from": "the Materials Project"}, {"formula": "VP3O9", "space_group": "Cc", "share_of_atoms": 0.309, "formation_energy_eV_per_atom": -2.471, "structure_is_from": "the Materials Project"}, {"formula": "Cd2P2O7", "space_group": "P-1", "share_of_atoms": 0.262, "formation_energy_eV_per_atom": -2.222, "structure_is_from": "the Materials Project"}], "energy_above_that_mixture_meV_per_atom": -7}, "measured": ["Measured at 294 K: a = 4.783 Å, b = 6.970 Å, c = 7.764 Å, α = 89.41°, β = 87.77° and γ = 73.16° (Acta Crystallographica C 50, 840, 1994; COD 2009769). The relaxed volume is 1.1% larger. In the measured cell, the relaxed fractional coordinates put every atom within 0.03 Å of its measured place.", "Measured: volume 11.79 Å³/atom (diffraction)."], "structure": {"cell": {"a": 4.794, "b": 7.005, "c": 7.794, "alpha": 89.22, "beta": 87.81, "gamma": 73.06}, "sites": [["Cd", "1a", 0, 0, 0], ["V", "1b", 0, 0, 0.5], ["V", "1e", 0.5, 0.5, 0], ["P", "2i", 0.0323, 0.3847, 0.248], ["P", "2i", 0.3864, 0.2088, 0.7211], ["O", "2i", 0.076, 0.2224, 0.3786], ["O", "2i", 0.105, 0.6681, 0.9149], ["O", "2i", 0.1805, 0.0764, 0.7321], ["O", "2i", 0.1991, 0.4284, 0.6691], ["O", "2i", 0.3093, 0.4405, 0.2082], ["O", "2i", 0.3876, 0.8437, 0.4215], ["O", "2i", 0.492, 0.7768, 0.1011]], "relaxed_in": "r²SCAN+U (U = 1 eV on V)", "before_relaxation": {"source": "a measured one from the Crystallography Open Database", "space_group": "P-1", "cell": {"a": 4.783, "b": 6.97, "c": 7.764, "alpha": 89.41, "beta": 87.77, "gamma": 73.16}, "sites": [["Cd", "1a", 0, 0, 0], ["V", "1b", 0, 0, 0.5], ["V", "1e", 0.5, 0.5, 0], ["P", "2i", 0.0334, 0.3831, 0.248], ["P", "2i", 0.385, 0.211, 0.7189], ["O", "2i", 0.0792, 0.2191, 0.3769], ["O", "2i", 0.1055, 0.6697, 0.9148], ["O", "2i", 0.1789, 0.0779, 0.7297], ["O", "2i", 0.1981, 0.4307, 0.6668], ["O", "2i", 0.3091, 0.4396, 0.2072], ["O", "2i", 0.3861, 0.8415, 0.4226], ["O", "2i", 0.4959, 0.7742, 0.1019]]}}, "notes_on_the_results": {"notes": ["The lowest orders that were compared lie within 1 meV per magnetic atom of each other, so in this method the crystal would order only below about 10 K, if at all, unless other pairs of spins couple more strongly.", "Through its 6 O, Cd shares edges with 2 V, and corners with 2 V and 6 P. Through its 6 O, V1 shares corners with 2 Cd and 6 P. Through its 6 O, V2 shares edges with 2 Cd, and corners with 6 P. Through its 4 O, P1 shares corners with 1 Cd, 3 V and 1 P (P–O–P 139°). Through its 4 O, P2 shares corners with 2 Cd, 3 V and 1 P (P–O–P 139°).", "The magnetic order is undecided, since the lowest states are too close to rank with confidence.", "The gap depends on the order: in r²SCAN+U and on the same k-points, another state, with opposed spins and no net moment, has a gap that is 0.17 eV wider.", "Occupations of the d shells' natural orbitals, out of 1 for each spin, with U = 1 eV on V: V1, majority 0.99 × 2, 0.25, 0.17, 0.14 and minority 0.21, 0.16, 0.10, 0.06 × 2; V2, majority 0.99 × 2, 0.25, 0.20, 0.15 and minority 0.21, 0.18, 0.10, 0.07, 0.04.", "The electrons with a U may settle in several states, and this is the lowest that a search found in this cell.", "The band gap is direct, at the zone-boundary point k = (0.5, 0.5, 0). Both edges of the gap belong to the majority spin. The conduction bands are as low at a point near k = (0.36, 0.19, −0.37), to within 0.01 eV. Here k is in the reciprocal axes of the conventional cell."]}, "run_times": {"relaxation_and_ground_state": ["The learned potential PET-OMat, first guess at the structure, which DFT may not use (21 atoms): 10 s on 4 vCPUs (Intel Xeon).", "r²SCAN+U single point, 24 runs (spin-polarised): from 11 s (21 atoms, 48 k-points) to 3.3 min (42 atoms, 96 k-points) on 16 vCPUs (AMD EPYC), summing to 13 min.", "r²SCAN+U single point, 3 runs (21 atoms, light settings): from 20 s (48 k-points) to 28 s (24 k-points, spin-polarised) on 4 vCPUs (AMD EPYC), summing to 74 s.", "r²SCAN+U search for the lowest filling of the orbitals, 2 runs (21 atoms, 12 k-points, spin-polarised, light settings): 28 to 97 s each on 4 vCPUs (AMD EPYC).", "r²SCAN+U relaxation (21 atoms, 48 k-points, spin-polarised, 7 steps): 25 s on 16 vCPUs (AMD EPYC).", "r²SCAN+U single point with band energies, 3 runs (21 atoms, 192 k-points, spin-polarised): from 26 s (bands at 15 k-points) to 40 s (bands at 38 k-points) on 16 vCPUs (AMD EPYC), summing to 1.7 min.", "Together these used 4.3 vCPU-hours."]}}